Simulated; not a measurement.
{"formula": "Li2Pd3B", "space_group": "P4_332", "property": "relaxed structure and ground state", "method": {"name": "BEEF-vdW", "program": "VASP 6.6.1", "in_general": "The crystal is relaxed with density functional theory in VASP, a plane-wave PAW code, using BEEF-vdW, a nonlocal van der Waals functional that was trained on molecules, solids and surfaces, with spin. DFT starts from a learned potential's guess (PET-MAD or PET-OMat) where that lies near the starting structure, and from the starting structure too where the guess goes far. A few collinear magnetic orders are tried wherever a moment survives, and the relaxation keeps the starting symmetry unless such an order lowers it. All this is at 0 K, for perfectly ordered crystals, without zero-point energy, spin–orbit coupling or a Hubbard U. VASP gives the energies, forces and stresses, and our own optimiser moves the atoms and the cell, with the stress corrected for the finite cutoff."}, "structure": {"cell": {"a": 6.867}, "sites": [["Li", "8c", 0.4453, 0.4453, 0.4453], ["Pd", "12d", 0.125, 0.6954, 0.5546], ["B", "4a", 0.125, 0.125, 0.125]], "relaxed_in": "BEEF-vdW", "starting_structure": "a measured one from the Crystallography Open Database", "before_relaxation": {"space_group": "P4_332", "cell": {"a": 6.753}, "sites": [["Li", "8c", 0.4428, 0.4428, 0.4428], ["Pd", "12d", 0.125, 0.6958, 0.5542], ["B", "4a", 0.125, 0.125, 0.125]]}}, "values": {"volume_Å3_per_atom": 13.49, "density_g_per_cm3": 7.06, "formation_energy_eV_per_atom": -0.429, "band_gap_eV": 0.0, "magnetic_order": "none"}, "measured": ["Measured at an unlisted temperature: a = 6.753 Å (Eibenstein and Jung, Journal of Solid State Chemistry, 1997; COD 1511224). The relaxed volume is 5.2% larger. In the measured cell, the relaxed fractional coordinates put every atom within 0.03 Å of its measured place."], "notes_on_the_results": {"notes": ["Relaxed Li₂Pd₃B: space group P4_332, 24 atoms in the primitive cell, 13.49 Å³ per atom, 7.06 g/cm³", "Neighbours: Li has 3 Li at 2.61 Å and 9 Pd (3 at 2.76 and 6 at 2.89 Å). Pd has 2 B at 2.17 Å (152° apart), 6 Li (2 at 2.76 and 4 at 2.89 Å) and 6 Pd (4 at 2.83 and 2 at 3.02 Å). B has 6 Pd at 2.17 Å.", "Formation energy: −0.429 eV per atom, from bcc Li (space group Im-3m), fcc Pd (space group Fm-3m, ferromagnetic in BEEF-vdW, unlike the real metal) and α-rhombohedral B (space group R-3m).", "Magnetism: no moments. No lower state came from starting with parallel spins.", "Band gap (BEEF-vdW): none, so it is a metal. The density of states at the Fermi level, averaged over about 0.1 eV, is 0.38 per eV per atom."]}, "run_times": {"this_calculation": ["VASP, BEEF-vdW single point, 4 runs (24 atoms): from 42 s (5×5×5 k-mesh, light settings) to 2.0 min (5×5×5 k-mesh, spin-polarised, light settings) on 32 vCPUs, summing to 5.5 min.", "The learned potential PET-OMat, finite-difference Hessian to precondition DFT's relaxation (24 atoms): 10 s on 4 vCPUs (AMD EPYC).", "VASP, BEEF-vdW relaxation (24 atoms, 54 k-points, 3 steps): 4.3 min on 32 vCPUs (AMD EPYC).", "VASP, BEEF-vdW single point with band energies (24 atoms, 128 k-points, bands at 36 k-points): 4.8 min on 32 vCPUs (AMD EPYC).", "Together these used 7.8 vCPU-hours."]}}